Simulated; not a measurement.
{"formula": "RuPd", "space_group": "P4/nmm", "property": "Mössbauer parameters", "of": {"nucleus": "99Ru"}, "method": {"name": "r²SCAN", "program": "dft", "known_error": "In our tests its isomer shifts missed 11 measured ones by 0.06 mm/s on average, of a range of 1.9."}, "notes": ["The parameters are for atoms at rest. Velocities are for the γ ray of 89.4 keV. The coupling is eQVzz, for the excited level's tabulated quadrupole moment Q of +231 mb (Stone, IAEA, INDC(NDS)-0833, 2021).", "The isomer shift is against Ru metal, from the density at the nucleus by a straight line that is fitted to the measured shifts of 11 sites. Four of those are complex ions, which we calculated in salts of our own choice. We haven't compared this nucleus's calculated couplings with measured ones."], "values": {"sites": {"Ru": {"isomer_shift_mm_per_s": -0.02, "quadrupole_coupling_mm_per_s": 0.06, "Vzz_1e21_V_per_m2": 0.78, "asymmetry": 0, "Vzz_axis": "along c"}}}, "structure": {"origin_choice": 2, "cell": {"a": 2.71, "c": 7.755}, "sites": [["Ru", "2c", 0.25, 0.25, 0.1099], ["Pd", "2c", 0.25, 0.25, 0.6326]], "relaxed_in": "r²SCAN", "starting_structure": "a calculated one from the Alexandria database"}, "ground_state": {"method": "r²SCAN", "program": "dft", "energy_above_hull_meV_per_atom": 79, "magnetic_order": "none"}, "notes_on_the_results": {"notes": ["By Löwdin's projections, Ru's d orbitals hold 7.15 electrons, and dxy + dx²−y² − (dxz + dyz)/2 − dz² is +0.05, with z along the axis of Vzz. These counts move charge from anions to cations, so they compare only between sites with like neighbours, and to about 0.03 electron. A positive imbalance makes Vzz more positive, but uneven p orbitals, which aren't counted, often outweigh it."]}, "run_times": {"this_property": ["r²SCAN single point with electric field gradients (4 atoms, 16,820 k-points): 14 s on 16 vCPUs (AMD EPYC).", "r²SCAN single point with electric field gradients (4 atoms, 6,776 k-points): 31 s on 4 vCPUs (Intel Xeon).", "r²SCAN single point (4 atoms, 3,468 k-points): 21 s on 4 vCPUs (Intel Xeon).", "Together these used 7.2 vCPU-minutes."]}}